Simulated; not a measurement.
{"formula": "Gd2(C3H2O6)3·6H2O", "space_group": "R32", "property": "dielectric response", "method": {"name": "r²SCAN+rVV10 finite displacements for the vibrations and the Born charges, by forces and Berry phases, and HSE06 perturbation theory for the electronic permittivity, at 0 K, in its magnetic order", "program": "dft", "known_error": "In our tests of this method on magnetic insulators in which HSE06 gave a value, most of them with a U, the electronic permittivity was typically 5% from the measured one (12 crystals, whose mean errors reached 10%), and the static one typically 7% (15, many measured at room temperature, whose mean errors reached 21%), but no tested crystal was molecular or hydrogen-bonded or was made of layers or chains."}, "notes": ["Perturbation theory here doesn't take r²SCAN with spin, so the electronic permittivity is HSE06's, on the same structure.", "Any group that turns in the real crystal, and would add to the static permittivity, is held here in one orientation.", "The indices and the reflectance, at normal incidence, hold well below the gap and above the vibrations, and the polarisability is by Clausius and Mossotti's relation. A single permittivity is a mean over directions, and the single index and the reflectance follow from the mean electronic permittivity. The principal indices are listed lowest first, and the birefringence is their spread.", "Tensors have x along a and y in the plane of a and b, and a Born tensor is that of the atom at its site's listed position, with a row for each direction of the field. An element's sites are numbered in the structure's order.", "The listed frequencies are harmonic, at Γ and transverse, with each degenerate set given once. Stability away from Γ wasn't calculated.", "The static permittivity is for a cell that keeps its shape, so it leaves out any part from a piezoelectric strain.", "The remaining notes are on the crystal's structure and ground state.", "The gap in r²SCAN+rVV10 is typically 20 to 30% too narrow, by our tests.", "r²SCAN+rVV10 can choose the wrong magnetic order, or give one to a crystal that really has none."], "caution": "Some of these results are doubtful; see the notes after them.", "values": {"static_permittivity": 4.68, "electronic_permittivity": 2.33, "ionic_permittivity": 2.35, "refractive_index": 1.53, "principal_refractive_indices": [1.501, 1.538, 1.538], "birefringence": 0.038, "reflectance_below_the_gap": 0.043, "electronic_polarisability_Å3_per_formula_unit": 39.8, "static_permittivity_tensor": [[5.04, 0, 0], [0, 5.04, 0], [0, 0, 3.95]], "electronic_permittivity_tensor": [[2.37, 0, 0], [0, 2.37, 0], [0, 0, 2.25]], "born_charges_e": [{"site": "Gd", "mean": 3.85, "tensor": [[3.84, 0.15, 0], [-0.15, 3.84, 0], [0, 0, 3.88]]}, {"site": "H1", "mean": 0.82, "tensor": [[1.18, 0.44, -0.71], [0.56, 0.64, -0.54], [-0.46, -0.29, 0.65]]}, {"site": "H2", "mean": 0.71, "tensor": [[0.37, 0.22, 0.1], [0.29, 1.02, 0.58], [0.22, 0.62, 0.74]]}, {"site": "H3", "mean": 0.56, "tensor": [[0.85, 0.12, 0.11], [0.12, 0.4, 0.1], [0.3, 0.14, 0.43]]}, {"site": "C1", "mean": 1.03, "tensor": [[1.19, 0, 0], [0, 2.03, 0.32], [0, 0.47, -0.13]]}, {"site": "C2", "mean": 1.58, "tensor": [[2.71, 0.77, -0.27], [0.58, 0.66, -0.6], [-0.03, -0.95, 1.37]]}, {"site": "O1", "mean": -1.21, "tensor": [[-1.34, -0.1, 0.36], [-0.1, -1.05, -0.13], [0.4, -0.27, -1.24]]}, {"site": "O2", "mean": -1.47, "tensor": [[-1.76, 0.51, -0.85], [0.78, -1.41, 0.32], [-0.82, -0.02, -1.22]]}, {"site": "O3", "mean": -1.45, "tensor": [[-1.03, 0.54, -0.47], [0.74, -2.32, -0.07], [-0.48, -0.25, -0.99]]}, {"site": "O4", "mean": -1.35, "tensor": [[-2.15, -0.27, 0.11], [0, -0.94, 0.36], [-0.16, 0.22, -0.95]]}], "infrared_active_frequencies_cm-1": [52, 68, 73, 95, 110, 111, 126, 134, 149, 162, 166, 166, 179, 201, 203, 218, 220, 235, 259, 263, 279, 306, 325, 327, 379, 389, 394, 452, 455, 470, 479, 507, 534, 593, 594, 631, 635, 638, 664, 679, 693, 709, 736, 761, 769, 831, 835, 840, 852, 869, 888, 896, 1003, 1004, 1124, 1146, 1163, 1345, 1352, 1413, 1414, 1440, 1458, 1623, 1630, 1654, 1668, 1669, 1678, 2901, 2914, 2954, 3286, 3305, 3309, 3589, 3590, 3594], "permittivity_that_each_adds": [0.17, 0.0, 0.0, 0.12, 0.0, 0.09, 0.05, 0.01, 0.16, 0.06, 0.02, 0.23, 0.0, 0.0, 0.12, 0.07, 0.12, 0.03, 0.01, 0.01, 0.08, 0.13, 0.0, 0.03, 0.01, 0.0, 0.0, 0.0, 0.02, 0.03, 0.13, 0.02, 0.04, 0.01, 0.0, 0.03, 0.0, 0.01, 0.0, 0.02, 0.04, 0.05, 0.0, 0.0, 0.0, 0.01, 0.0, 0.0, 0.0, 0.02, 0.02, 0.0, 0.01, 0.0, 0.06, 0.01, 0.0, 0.02, 0.0, 0.01, 0.05, 0.0, 0.02, 0.02, 0.02, 0.0, 0.0, 0.01, 0.04, 0.03, 0.02, 0.03, 0.0, 0.01, 0.02, 0.0, 0.01, 0.0], "other_optical_frequencies_cm-1": [88, 97, 141, 184, 190, 217, 263, 368, 422, 471, 509, 643, 648, 721, 786, 836, 893, 926, 1127, 1406, 1461, 1624, 1702, 2919, 3313, 3587], "highest_polar_longitudinal_frequency_cm-1": 3608}, "structure": {"cell": {"a": 9.603, "c": 20.414}, "sites": [["Gd", "6c", 0, 0, 0.2322], ["H", "18f", 0.0282, 0.835, 0.6447], ["H", "18f", 0.0707, 0.5646, 0.7907], ["H", "18f", 0.0868, 0.8424, 0.8704], ["C", "9d", 0.4648, 0, 0], ["C", "18f", 0.0221, 0.3785, 0.0604], ["O", "18f", 0.0133, 0.8317, 0.151], ["O", "18f", 0.0377, 0.2702, 0.7613], ["O", "18f", 0.058, 0.4903, 0.2641], ["O", "18f", 0.0541, 0.856, 0.3193]], "relaxed_in": "r²SCAN+rVV10", "starting_structure": "a measured one from the Crystallography Open Database"}, "ground_state": {"method": "r²SCAN+rVV10", "program": "dft", "energy_above_hull_meV_per_atom": 65, "magnetic_order": "ferromagnetic", "kind_of_order_is_decided_in_this_method": false}, "notes_on_the_results": {"notes": ["Of the 2.35 that the ions add to the mean permittivity, 0.23 comes from the vibration at 166 cm⁻¹ (kinetic energy 65% O, 23% Gd and 11% C). The lowest vibration that adds 0.1 or more is at 52 cm⁻¹ (89% O), and adds 0.17. The polar vibrations' mean frequency, weighted by what each adds and taken over inverse squares, is 141 cm⁻¹.", "The lowest optical vibration's kinetic energy is 89% O, and the highest one's 94% H.", "A proton lies in a short hydrogen bond, which harmonic vibrations describe poorly.", "For comparison, the crystal was relaxed again and calculated wholly in PBEsol, without dispersion forces. Its volume there is 0.3% smaller. Its gap on the k-mesh is then 3.16 eV. That gives a mean electronic permittivity of 2.54 and a static one of 4.94, with the lowest vibration at 66 cm⁻¹. That relaxation, and any run in PBEsol with phonons or Berry phases, count in this record's times, but not in its values.", "The remaining notes are on the crystal's structure and ground state.", "The magnetic order is undecided, since the lowest states are too close to rank with confidence.", "The gap depends on the order: in r²SCAN+rVV10 and on the same k-points, another state, with opposed spins and no net moment, has a gap that is 0.06 eV wider."]}, "run_times": {"this_property": ["r²SCAN+rVV10 finite-difference Γ-point phonons with their ground state (53 atoms, 3×3×3 k-mesh, spin-polarised): 52 min on 16 vCPUs (Intel Xeon).", "r²SCAN+rVV10 single point with Berry-phase polarisation, 54 runs (53 atoms, 3×3×3 k-mesh, spin-polarised): 23 s to 1.7 min each on 16 vCPUs, summing to 44 min.", "HSE06 single point (53 atoms, 9 k-points, spin-polarised): 83 s on 16 vCPUs (Intel Xeon).", "HSE06 DFPT permittivity and Born charges with their ground state (53 atoms, 9 k-points, further k-points of its own for the field's response, spin-polarised): 6.3 min on 32 vCPUs (Intel Xeon).", "PBEsol single point (53 atoms, 3×3×3 k-mesh, spin-polarised): 57 s on 4 vCPUs (Intel Xeon).", "PBEsol relaxation, 2 runs (53 atoms, spin-polarised): 41 s (80 k-points, 2 steps) and 59 s (3×3×3 k-mesh, 12 steps) on 16 vCPUs (Intel Xeon).", "PBEsol single point with band energies, 3 runs (53 atoms, 80 k-points, spin-polarised): from 34 s (bands at 6 k-points) to 74 s (bands at 32 k-points) on 16 vCPUs (Intel Xeon), summing to 2.8 min.", "PBEsol DFPT Γ-point phonons, permittivity and Born charges with their ground state (53 atoms, 3×3×3 k-mesh, further k-points of its own for the field's response, spin-polarised): 3.9 min on 16 vCPUs (AMD EPYC).", "Together these used 32 vCPU-hours."]}}